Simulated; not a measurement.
{"formula": "K2LiAlP2", "space_group": "Ibam", "property": "point defect", "of": {"defect": "Tm on Li's site"}, "method": {"name": "DD-RSH-CAM supercell at one k-point, with the atoms held where r²SCAN left them after a search in PBEsol, and corrected for its size, with the 4f electrons of Tm held in the core, as many as Tm³⁺ has", "program": "VASP 6.6.1, with our DFT code for the band gap and the permittivities, and pydefect 0.10.1 for the correction", "known_error": "This sort of defect wasn't checked systematically, but donors' levels deeper than 0.1 eV were 0.4 eV from measured ones on average, and anion vacancies' 0.2 eV; any level at which the 4f shell of Tm gains or loses an electron is missing, and so is any charge that needs one."}, "notes": ["Charges from +2 to −4 were calculated, in a supercell of 60 atoms whose images lie 12.1 Å apart. There, at one mean-value k-point, away from Γ, VASP relaxed 30 defect structures with PBEsol, and then, with r²SCAN, the best at each charge that the defect held. A relaxation stops, often at its first step in the second functional, once it is predicted to gain under 4 meV more in the first or 8 meV in the second, and that gain is counted. One that runs out of steps may have up to 50 meV left. The size correction (after Kumagai and Oba) uses a static permittivity of 8.3 to 11.1 by axis.", "The remaining notes are on the crystal's structure and ground state.", "The gap in r²SCAN is typically 20 to 30% too narrow, by our tests."], "caution": "Some of these results are doubtful; see the notes after them.", "structure": {"cell": {"a": 6.145, "b": 14.741, "c": 6.092}, "sites": [["K", "8j", 0.2265, 0.1741, 0], ["Li", "4a", 0, 0, 0.25], ["Al", "4b", 0.5, 0, 0.25], ["P", "8j", 0.2207, 0.4114, 0]], "relaxed_in": "r²SCAN", "starting_structure": "a calculated one from the Materials Project"}, "values": {"stable_charges": null, "transition_levels": null}, "ground_state": {"method": "r²SCAN", "program": "our DFT code", "energy_above_hull_meV_per_atom": 0, "magnetic_order": "none"}, "notes_on_the_results": {"notes": ["VASP then ran DD-RSH-CAM on five of the defect's structures and on the perfect cell, with the atoms held. Those are the states that were stable in r²SCAN or might become so, and the hybrid hasn't tested any other charge. The valence-band top is the perfect cell's highest level, moved by r²SCAN's step from its k-point to the true top, and the gap of 3.1 eV is DD-RSH-CAM's by our DFT code. DD-RSH-CAM's share of exact exchange falls from 100% at short range to 19% at long range, which is the inverse of the crystal's electronic permittivity, and is half way between at 0.4 Å.", "Its levels in DD-RSH-CAM aren't settled, since at a charge of −1 a carrier has a wide orbital, which in so small a cell gains up to 0.3 eV too much by exchange with itself.", "Counting from the valence-band top, the study from r²SCAN's energies, in HSE06's gap of 2.6 eV, has (+2/+1) at 1.62 eV; (+1/0) at 2.35 eV. That puts (+2/+1) 1.03 eV and (+1/0) 0.29 eV below HSE06's conduction-band bottom.", "These further numbers aren't settled. By DD-RSH-CAM's own states, at +2, +1, 0, −1 and −2, (+2/+1) lies 1.22 eV below the conduction-band bottom, (+1/0) lies 0.50 eV below the conduction-band bottom and (0/−1) lies 0.09 eV below the conduction-band bottom. The energy of so spread an electron depends on the cell. At its one k-point, the perfect crystal's lowest empty level lies 0.27 eV above the conduction-band bottom, and the electron gains up to 0.30 eV by exchange with itself."]}, "run_times": {"this_property": ["Our DFT code, r²SCAN DFPT permittivity and Born charges with their ground state (12 atoms, 64 k-points, further k-points of its own for the field's response): 10 s on 16 vCPUs (AMD EPYC).", "Our DFT code, RPA@r²SCAN dielectric matrix at one q-point with its ground state (12 atoms, 4 k-points, 1,151 empty bands, 150 eV screening cutoff): 56 s on 16 vCPUs (Intel Xeon).", "Our DFT code, DD-RSH-CAM single point (12 atoms, 32 k-points): 65 s on 16 vCPUs (Intel Xeon).", "Our DFT code, DD-RSH-CAM's screened stand-in single point with band energies (12 atoms, 32 k-points, bands at 8 k-points): 1.7 min on 16 vCPUs (Intel Xeon).", "Our DFT code, r²SCAN single point (12 atoms, 32 k-points): 4 s on 4 vCPUs (AMD EPYC).", "Our DFT code, HSE06 single point with band energies (12 atoms, 32 k-points, bands at 8 k-points): 2.7 min on 16 vCPUs (Intel Xeon).", "Our DFT code, r²SCAN single point with band energies (12 atoms, 64 k-points, bands at 4 k-points): 10 s on 4 vCPUs (Intel Xeon).", "Our DFT code, r²SCAN DFPT Γ-point phonons, permittivity and Born charges with their ground state (12 atoms, 64 k-points, further k-points of its own for the field's response): 33 s on 4 vCPUs (AMD EPYC).", "pydefect, finite-size charge corrections, 37 runs: 1 to 3 s each on 4 vCPUs, summing to 89 s.", "Its runs, timed or not, include those on the perfect crystal, and the semilocal search for the defect's structures."]}}